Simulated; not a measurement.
{"formula": "MgSiAsP", "space_group": "Cc", "property": "surface energy and band edges", "of": {"face": "(0 0 1)", "terminations": ["half a plane of MgSi, with AsP at 1.30 Å beneath it as cut", "half a plane of MgSi, with AsP at 1.30 Å beneath it as cut"]}, "method": {"name": "r²SCAN on a slab, with HSE06 for the band edges that are marked so", "program": "dft", "known_error": "In our tests on ten faces, ionisation energies were on average 0.4 eV off in HSE06 and 0.8 in r²SCAN, and up to 1.1 and 1.7 too low (MgO), and seven faces' affinities 0.3 and 0.4 eV off on average, and up to 0.9 and 1.2; the surface energy is untested."}, "notes": ["The band edges are the crystal's own, and leave out the face's states in the gap, which either side may hold.", "The cut leaves half of one plane on each side, and a face that ends in a whole plane can have very different values.", "The cut breaks 3.0 Mg–As (2.61 to 2.62 Å), 3.0 Mg–P (2.54 to 2.55 Å), 3.0 Si–As (2.35 to 2.36 Å) and 3.0 Si–P (2.26 Å) bonds per nm², for the two new faces together.", "The slab's two sides end in the same planes, but their atoms may lie differently, so its energy and stress are their means, and any pair of numbers has one for each.", "The slab is bare and stoichiometric. A learned potential (PET-OMat) chose its cut and starting positions, from which r²SCAN relaxed it, with its middle held. A reconstruction may have been missed.", "The remaining notes are on the crystal's structure and ground state.", "The gap in r²SCAN is typically 20 to 30% too narrow, by our tests."], "caution": "Some of these results are doubtful; see the notes after them.", "structure": {"cell": {"a": 8.232, "b": 8.232, "c": 6.594, "beta": 127.78}, "sites": [["Mg", "4a", 0, 0.1317, 0], ["Si", "4a", 0.0118, 0.3802, 0.4996], ["As", "4a", 0.1519, 0.1429, 0.7494], ["P", "4a", 0.1127, 0.3969, 0.2502]], "relaxed_in": "r²SCAN", "starting_structure": "a calculated one from the Open Quantum Materials Database", "slab": {"atoms": 64, "thickness_A": 20.8, "surface_cell": {"a": 5.82, "b": 11.64, "gamma": 90.0}}}, "values": {"mean_surface_energy_J_per_m2": 1.06, "ionisation_energy_eV": [4.89, 5.15], "electron_affinity_eV": [3.36, 3.62], "ionisation_energy_hse06_eV": [5.09, 5.35], "electron_affinity_hse06_eV": [3.23, 3.49], "filled_surface_states_above_valence_top_eV": 0.2, "empty_surface_states_below_conduction_bottom_eV": 0.3, "mean_tensile_surface_stress_averaged_over_directions_N_per_m": 1.2, "outer_atoms_move_out_from_slab_middle_A": [{"Mg": -0.65, "Si": -0.77}, {"Mg": -0.86, "Si": -0.78}]}, "ground_state": {"method": "r²SCAN", "program": "dft", "energy_above_hull_meV_per_atom": 2, "magnetic_order": "none"}, "notes_on_the_results": {"notes": ["Relaxing forms new As–P bonds of 2.40 Å.", "It moves Si atoms by up to 1.2 Å, so the values are of a face that has rearranged, and may no longer end as it was cut.", "Another cut of this face gives 1.09 J/m², as the mean of its two sides."]}, "run_times": {"this_property": ["The learned potential PET-OMat, first guess at the structure, which DFT may not use (8 atoms): 14 s on 4 vCPUs (Intel Xeon).", "The learned potential PET-OMat, screening and relaxations of candidate slabs, 3 runs (at most 128 atoms): from 68 s (1 face) to 4.4 min (13 faces) on 16 vCPUs, summing to 6.8 min.", "r²SCAN relaxation in a fixed cell, 10 runs (cell with vacuum): from 18 s (24 atoms, 9 k-points, 5 steps) to 1.9 min (64 atoms, 12 k-points, 8 steps) on 16 vCPUs (AMD EPYC), summing to 8.3 min.", "r²SCAN single point, 9 runs: from 9 s (8 atoms, 80 k-points) to 35 s (24 atoms, 12 k-points, cell with vacuum) on 4 vCPUs (AMD EPYC), summing to 2.8 min.", "r²SCAN single point, 24 runs: from 19 s (48 atoms, 6 k-points, cell with vacuum) to 3.1 min (32 atoms, 100 k-points, cell with vacuum) on 16 vCPUs (AMD EPYC), summing to 20 min.", "r²SCAN single point with band energies, 5 runs (cell with vacuum): from 59 s (40 atoms, 12 k-points, bands at 20 k-points) to 2.2 min (64 atoms, 15 k-points, bands at 22 k-points) on 16 vCPUs (AMD EPYC), summing to 8.0 min.", "r²SCAN single point with band energies, 2 runs (8 atoms, bands at 1 k-point): 7 s (60 k-points) and 8 s (45 k-points) on 4 vCPUs (AMD EPYC).", "HSE06 single point with band energies (8 atoms, 60 k-points, bands at 4 k-points): 22 s on 16 vCPUs (AMD EPYC).", "HSE06 single point, 5 runs (cell with vacuum): from 83 s (24 atoms, 4 k-points) to 18 min (48 atoms, 6 k-points) on 16 vCPUs (AMD EPYC), summing to 56 min.", "Together these used 27 vCPU-hours.", "These runs were for 7 cuts of its faces together."]}}